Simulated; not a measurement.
{"formula": "K3B6O10Cl", "space_group": "R3m", "property": "effective masses", "method": {"name": "r²SCAN without spin–orbit coupling or phonons, as the bare bands' conductivity masses, averaged over each edge's carriers at 300 K", "program": "The DFT code and BoltzTraP2 26.3.1", "known_error": "We have no test on bands as narrow as its holes', whose masses depend strongly on the functional, and whose real carriers often hop as small polarons, while in our tests the electrons' masses of 12 semiconductors were 8% off HSE06's."}, "notes": ["A carrier's mass is the harmonic mean over directions.", "The distance to the next band is the least at one k-point, among the states within 0.1 eV of the edge.", "A density-of-states mass gives the effective density of states at 300 K, and can lie under the conductivity mass where a band isn't parabolic.", "The remaining notes are on the crystal's structure and ground state.", "The gap in r²SCAN is typically 20 to 30% too narrow, by our tests."], "structure": {"cell": {"a": 10.073, "c": 8.86}, "sites": [["K", "9b", 0.1538, 0.8462, 0], ["B", "9b", 0.1506, 0.8494, 0.5538], ["B", "9b", 0.246, 0.754, 0.3354], ["O", "3a", 0, 0, 0.6601], ["O", "9b", 0.2228, 0.7772, 0.4925], ["O", "18c", 0.0994, 0.4319, 0.257], ["Cl", "3a", 0, 0, 0.2098]], "relaxed_in": "r²SCAN", "starting_structure": "a measured one from the Crystallography Open Database"}, "values": {"electron_mass_mₑ": 0.55, "electron_masses_by_direction_mₑ": {"in the ab plane": 0.57, "along c": 0.52}, "electron_density_of_states_mass_mₑ": 0.54, "effective_density_of_conduction_states_at_300_K_per_cm3": 1e+19, "conduction_bottom_at": "Γ", "distance_to_the_next_conduction_band_eV": 1.29, "hole_mass_mₑ": 38, "hole_masses_by_direction_mₑ": {"in the ab plane": 43, "along c": 31}, "hole_density_of_states_mass_mₑ": 19, "effective_density_of_valence_states_at_300_K_per_cm3": 2e+21, "valence_top_at": "Γ", "distance_to_the_next_valence_band_eV": 0.06}, "ground_state": {"method": "r²SCAN", "program": "dft", "energy_above_hull_meV_per_atom": 0, "magnetic_order": "none"}, "run_times": {"this_property": ["r²SCAN single point with band energies (20 atoms, 54 k-points, bands at 34 k-points): 24 s on 4 vCPUs (AMD EPYC).", "r²SCAN single point with band energies, 4 runs (20 atoms, 54 k-points): from 11 s (bands at 59 k-points) to 30 s (bands at 320 k-points) on 16 vCPUs (AMD EPYC), summing to 84 s.", "BoltzTraP2, band interpolation and Boltzmann transport (20 atoms, 6 bands, 156 irreducible k-points): 5 s on 4 vCPUs (AMD EPYC).", "Together these used 24 vCPU-minutes."]}}